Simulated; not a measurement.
{"formula": "Cr2O3", "space_group": "R-3c", "property": "the optical frequencies, with the atoms that move in each", "method": {"name": "lattice dynamics at Γ, starting from the crystal as relaxed in r²SCAN+D3", "program": "our DFT code", "run_in": "r²SCAN+D3", "as_run": ["Our DFT code calculated the vibrations at Γ from displacements in r²SCAN+D3, for the relaxed crystal, in its magnetic order."], "in_general": "The harmonic frequencies at the zone centre of the primitive cell are calculated in the ground state's own method and magnetic order, for a metal or an insulator. They leave out the longitudinal shift, anharmonicity and the rest of the zone, so they can't show that a crystal is stable. Against 15 or more crystals' measurements, r²SCAN's and HSE06's highest frequency was typically 2 or 3% off, more if soft. Our DFT code gives the force constants, or VASP the forces on displaced atoms, from which our own scripts take them. The scripts impose the crystal's symmetry and the acoustic sum rule, and find the modes."}, "notes": ["Our DFT code calculated the vibrations at Γ from displacements in r²SCAN+D3, for the relaxed crystal, in its magnetic order."], "structure": {"cell": {"a": 4.931, "c": 13.612}, "sites": [["Cr", "12c", 0, 0, 0.1532], ["O", "18e", 0.3078, 0, 0.25]], "relaxed_in": "r²SCAN+D3", "starting_structure": "a measured one from the Crystallography Open Database"}, "values": {"lowest_optical_vibration_at_Γ_in_cm⁻¹": 261, "highest_vibration_at_Γ_without_the_longitudinal_shift_in_cm⁻¹": 679}, "notes_on_the_results": {"notes": ["Optical vibrations at Γ in cm⁻¹, each with the element that has the largest share of its kinetic energy: 261 (96% Cr), 288 (91% Cr), 288 (×2, 88% Cr), 305 (×2, 96% Cr), 349 (×2, 56% O), 394 (×2, 62% Cr), 406 (85% O), 425 (99% Cr), 447 (×2, 94% O), 463 (96% O), 521 (×2, 99% O), 532 (×2, 79% O), 536 (84% O), 539 (91% O), 610 (×2, 94% O), 622 (99% O), 623 (×2, 91% O), 679 (100% O). In a polar crystal these are the transverse frequencies.", "Each element's frequency in cm⁻¹, if one of its atoms moved in every primitive cell, all in step, with the other atoms held, as a root mean square over sites and directions: Cr 330 and O 514. The root mean square of all the frequencies at Γ, with the three acoustic ones as zero, is 450 cm⁻¹."]}, "run_times": {"this_calculation": ["Our DFT code, r²SCAN+D3 finite-difference Γ-point phonons with their ground state (10 atoms, 196 k-points, spin-polarised): 4.2 min on 16 vCPUs (Intel Xeon)."]}}